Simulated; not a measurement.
{"material": "amorphous SiO₂/largely crystalline HfO₂ with an oxide layer of 50% Ta and 50% W, at 3.6×10¹⁴ cations/cm²", "family": "thinner and thicker dipole layers between amorphous silica and largely crystalline hafnia", "design": {"dopant": "W", "codopant": "Ta", "share": 50, "cations": 4}, "added_cations_1e14_per_cm2": {"Ta": 1.81, "W": 1.81}, "method": "Learned potentials made this structure. NEP89 quenched the two films, and PET-MAD relaxed them, and then, with every mass set to 25 u, melted the middle of the stack at 5000 K, held it at 3200 K for 4.5 ps, cooled it to 1400 K in 9 ps and then to 100 K, and relaxed it. r²SCAN at 500 eV (PAW, Γ point, dipole correction) then relaxed it for up to 12 steps, towards 0.12 eV/Å. Atoms tagged 0 stayed where the potentials put them, and those tagged 2 moved as one body. The undoped stacks' and crystalline oxides' values were calculated beforehand in the DFT code, with the same PAW files. A threshold shift is the vacuum step of a blank, which is the same stack with a layer of HfO₂, less this stack's. The blank's layer has as many cations as this one. What HSE06 adds to the blank is taken from a blank with eight. No cell was tested for whether bonds still join the silica to the hafnia.", "check_against_measurements": "At this dose the method failed its check. With La, Al and Y, mean shifts from the blank were 0.165 V off, where predicting no shift gives 0.166, though the three came out in the measured order. From the stack with no layer, which wasn't the check's zero, they were 0.05 V off. The measured values were interpolated or scaled from other doses, and the other elements and quantities are unchecked at this one. Measured with Ta alone, in other stacks: about +0.1 V from a cap of unknown dose (Sato et al., VLSI Symposium 2008). No measured shift was compared for W.", "limits": "There is no silicon channel, gate metal or fixed charge, and the layer was put at the interface by hand. The potentials have no explicit long-range electrostatics. PET-MAD's energies favour large dipoles more than r²SCAN's do, so it probably exaggerates differences between layers. The slab's free faces can set its gap. The melt's height is fixed by an assumed volume for each oxide, which the added thickness mostly repeats.", "note": "This is one small glass. Its step scatters from glass to glass by 0.6 to 1.2 V, depending on the layer, so only the mean of many is a prediction. A state's shares are as the DFT code divides it among the atoms, and another division would give other shares.", "zero_of_the_shifts": "The blank only adds HfO₂ to HfO₂, which should shift nothing, yet its vacuum step lies 0.21 ± 0.05 V from that of the stack with no layer, for an unknown cause. So the zero of these shifts is unsure by about that much, and those from the blank were mostly more negative than the measured ones. This layer's mean shift is negative from the blank and positive from the stack with no layer, so the calculation doesn't show which way it moves a threshold.", "threshold_shift_of_all_cells_V": {"mean": -0.165, "standard_error": 0.078, "cells": 126, "mean_from_the_stack_with_no_layer": 0.047}, "r2SCAN": {"vacuum_step_hafnia_less_silica_eV": -1.383, "slab_gap_eV": 3.363, "highest_filled_state_shares": {"O": 0.95, "Si": 0.0, "Hf": 0.04, "Ta": 0.0, "W": 0.0}, "lowest_empty_state_shares": {"O": 0.37, "Si": 0.0, "Hf": 0.07, "Ta": 0.11, "W": 0.43}, "threshold_shift_V": -0.149, "largest_force_left_eV_per_angstrom": 0.062, "dopants": {"Ta": {"effective_coordination_number": 5.81, "oxygen_bond_angstrom": 1.985, "share_of_its_oxygens_on_Si": 0.08, "share_of_its_oxygens_on_Hf": 0.83}, "W": {"effective_coordination_number": 4.36, "oxygen_bond_angstrom": 1.828, "share_of_its_oxygens_on_Si": 0.1, "share_of_its_oxygens_on_Hf": 0.7}}, "Si_O_Si_bridges": 45, "oxygens_on_one_Si": 6, "O_O_bonds": 0}, "structure_from_the_learned_potentials": {"cell_angstrom": [10.5, 10.5, 28.0], "elements": "O O O O O O Si O Si Si Si O O O O O Si Si Si O O O O O O Si Si Si O O O Si O O O O Si O O O O Si O O O O Si Si O O Si Si O O Si O O O O O Si Si Si Si O O O Si O O O Si O O Hf O O Hf Hf Hf O O O Hf O O O O Hf O O O Hf O O Hf O O O O Hf O Hf O O Hf O O O O O O Hf Hf Hf O Hf Hf O O O Hf Hf O Hf O O O Hf O Hf O O O O O O O O Hf Hf O O Hf O O O Ta Ta W O O O O W O O O O", "tags": "010001100100101110101101100111011110100001101111011100001100000110101010222211121121122122122121222111221222211122111111122211121211212121222211111111111111111", "positions_angstrom": [[2.609, 7.785, 8.198], [6.51, 5.076, 11.563], [5.663, 5.964, 8.415], [4.306, 8.141, 6.25], [8.296, 1.01, 6.086], [6.96, 7.843, 11.793], [8.774, 0.537, 13.776], [8.242, 5.737, 7.41], [5.286, 4.387, 8.349], [9.249, 2.2, 11.229], [10.488, 8.053, 6.364], [6.395, 3.799, 7.34], [5.506, 2.498, 12.11], [2.153, 3.563, 5.63], [5.506, 3.638, 9.751], [1.188, 9.728, 9.45], [2.185, 4.293, 11.478], [8.825, 5.439, 5.924], [1.279, 8.16, 9.043], [3.838, 4.085, 7.687], [4.565, 1.066, 10.104], [3.604, 2.367, 19.153], [0.274, 1.742, 5.92], [4.612, 9.889, 16.882], [5.535, 9.726, 12.662], [6.728, 1.001, 6.417], [0.624, 3.317, 6.164], [3.954, 9.586, 12.866], [7.795, 6.61, 9.745], [9.811, 0.774, 10.666], [6.477, 1.127, 8.045], [5.668, 0.27, 9.211], [9.956, 3.297, 10.234], [6.696, 10.052, 10.272], [7.248, 6.0, 15.227], [6.797, 8.0, 7.434], [0.784, 3.343, 9.273], [1.538, 8.068, 5.846], [9.853, 0.628, 8.114], [2.889, 5.972, 6.175], [6.051, 10.086, 5.993], [2.148, 7.296, 11.844], [1.365, 1.817, 9.335], [4.785, 4.361, 5.27], [3.458, 0.612, 12.478], [3.192, 3.037, 11.44], [4.16, 1.766, 11.537], [0.321, 0.573, 9.4], [9.567, 6.902, 5.626], [1.736, 4.463, 9.922], [6.853, 9.466, 11.794], [7.462, 6.386, 11.325], [9.976, 4.324, 5.594], [4.895, 9.647, 8.314], [7.15, 6.618, 8.227], [6.222, 2.207, 5.433], [8.623, 5.994, 12.445], [1.307, 7.378, 10.452], [7.487, 4.775, 5.161], [0.604, 3.731, 7.718], [3.409, 4.463, 6.153], [5.507, 8.925, 6.996], [6.265, 3.812, 5.719], [6.338, 3.505, 11.143], [3.323, 8.436, 11.885], [0.049, 7.833, 8.016], [9.42, 1.953, 12.92], [2.859, 7.511, 6.614], [7.723, 2.677, 11.016], [9.984, 9.557, 6.015], [7.765, 0.901, 14.985], [9.77, 0.587, 6.507], [8.806, 3.8, 20.825], [1.813, 9.051, 20.832], [7.056, 10.465, 21.31], [3.556, 1.405, 22.839], [0.013, 5.026, 19.193], [7.282, 1.08, 17.036], [2.005, 3.882, 18.712], [5.308, 2.552, 22.413], [5.257, 4.817, 17.104], [6.932, 10.178, 18.743], [3.561, 9.096, 22.79], [0.438, 3.272, 14.208], [8.916, 7.931, 14.2], [1.809, 6.33, 21.022], [7.059, 6.656, 22.835], [1.581, 5.334, 17.272], [7.058, 5.215, 21.309], [1.808, 3.802, 20.828], [9.379, 4.395, 14.514], [5.311, 3.798, 20.826], [3.557, 10.464, 21.314], [10.487, 10.196, 19.175], [8.808, 9.049, 20.829], [5.34, 3.534, 18.705], [0.059, 6.656, 22.837], [5.306, 1.078, 21.025], [7.058, 1.406, 22.835], [0.966, 3.777, 12.383], [0.342, 8.431, 14.651], [0.639, 1.897, 15.569], [8.807, 2.553, 22.41], [3.559, 3.847, 22.784], [7.132, 2.42, 18.844], [1.81, 7.8, 22.415], [1.808, 1.079, 21.024], [0.057, 1.407, 22.837], [3.56, 6.654, 22.835], [1.842, 0.207, 17.4], [2.726, 5.766, 11.948], [3.618, 4.932, 19.252], [0.058, 10.466, 21.313], [3.558, 5.215, 21.309], [6.931, 6.221, 17.466], [8.814, 2.316, 17.044], [3.656, 1.117, 17.609], [8.827, 3.536, 18.712], [7.008, 4.942, 19.125], [8.689, 7.414, 17.272], [0.29, 2.554, 18.613], [5.309, 7.802, 22.411], [1.808, 2.552, 22.413], [0.057, 9.097, 22.788], [5.295, 8.82, 18.631], [3.353, 7.917, 18.119], [3.624, 10.199, 19.221], [8.808, 1.076, 21.022], [1.778, 9.1, 18.691], [5.306, 9.05, 20.826], [8.727, 8.877, 18.652], [1.739, 8.411, 16.185], [5.309, 6.327, 21.02], [8.83, 4.983, 17.299], [7.056, 9.098, 22.785], [10.347, 6.492, 15.486], [7.058, 3.849, 22.787], [3.674, 9.115, 14.4], [0.055, 3.848, 22.784], [0.058, 5.216, 21.31], [8.809, 7.802, 22.414], [8.809, 6.328, 21.023], [0.245, 7.702, 18.605], [10.493, 1.101, 17.252], [4.668, 3.802, 14.635], [5.53, 7.622, 16.886], [3.705, 6.394, 15.468], [3.702, 8.188, 16.116], [10.392, 6.156, 17.502], [3.614, 4.523, 15.735], [8.057, 10.22, 12.555], [1.176, 7.664, 13.089], [5.426, 1.946, 17.129], [6.931, 7.637, 19.004], [8.733, 6.124, 14.32], [8.949, 10.212, 17.14], [3.002, 3.125, 16.918], [2.048, 4.328, 14.793], [10.124, 10.243, 14.256]]}, "structure_after_r2SCAN": {"cell_angstrom": [10.5, 10.5, 28.0], "elements": "O O O O O O Si O Si Si Si O O O O O Si Si Si O O O O O O Si Si Si O O O Si O O O O Si O O O O Si O O O O Si Si O O Si Si O O Si O O O O O Si Si Si Si O O O Si O O O Si O O Hf O O Hf Hf Hf O O O Hf O O O O Hf O O O Hf O O Hf O O O O Hf O Hf O O Hf O O O O O O Hf Hf Hf O Hf Hf O O O Hf Hf O Hf O O O Hf O Hf O O O O O O O O Hf Hf O O Hf O O O Ta Ta W O O O O W O O O O", "tags": "010001100100101110101101100111011110100001101111011100001100000110101010222211121121122122122121222111221222211122111111122211121211212121222211111111111111111", "positions_angstrom": [[2.609, 7.785, 8.198], [6.572, 5.147, 11.559], [5.663, 5.964, 8.415], [4.306, 8.141, 6.25], [8.296, 1.01, 6.086], [6.896, 7.931, 11.798], [8.757, 0.778, 13.655], [8.242, 5.737, 7.41], [5.286, 4.387, 8.349], [9.262, 2.31, 11.131], [10.488, 8.053, 6.364], [6.395, 3.799, 7.34], [5.57, 2.535, 12.068], [2.153, 3.563, 5.63], [5.501, 3.697, 9.765], [1.211, 9.776, 9.404], [2.278, 4.461, 11.365], [8.825, 5.439, 5.924], [1.278, 8.202, 9.016], [3.838, 4.085, 7.687], [4.556, 1.168, 10.017], [3.608, 2.809, 18.871], [0.274, 1.742, 5.92], [4.603, 10.272, 16.597], [5.492, 9.825, 12.717], [6.728, 1.001, 6.417], [0.624, 3.317, 6.164], [3.888, 9.764, 12.747], [7.79, 6.713, 9.721], [9.844, 0.865, 10.642], [6.477, 1.127, 8.045], [5.645, 0.297, 9.192], [10.003, 3.4, 10.177], [6.635, 10.109, 10.291], [7.254, 6.398, 14.979], [6.797, 8.0, 7.434], [0.846, 3.401, 9.258], [1.538, 8.068, 5.846], [9.853, 0.628, 8.114], [2.889, 5.972, 6.175], [6.051, 10.086, 5.993], [2.2, 7.436, 11.759], [1.402, 1.864, 9.335], [4.785, 4.361, 5.27], [3.428, 0.776, 12.334], [3.301, 3.226, 11.38], [4.197, 1.906, 11.438], [0.348, 0.625, 9.381], [9.567, 6.902, 5.626], [1.824, 4.552, 9.809], [6.803, 9.562, 11.818], [7.452, 6.502, 11.287], [9.976, 4.324, 5.594], [4.895, 9.647, 8.314], [7.15, 6.618, 8.227], [6.222, 2.207, 5.433], [8.725, 6.203, 12.28], [1.28, 7.438, 10.424], [7.487, 4.775, 5.161], [0.604, 3.731, 7.718], [3.409, 4.463, 6.153], [5.507, 8.925, 6.996], [6.265, 3.812, 5.719], [6.381, 3.581, 11.121], [3.358, 8.592, 11.735], [0.049, 7.833, 8.016], [9.401, 2.164, 12.808], [2.859, 7.511, 6.614], [7.742, 2.761, 10.863], [9.984, 9.557, 6.015], [7.731, 1.231, 14.807], [9.77, 0.587, 6.507], [8.827, 4.274, 20.533], [1.834, 9.525, 20.54], [7.077, 10.938, 21.018], [3.577, 1.879, 22.547], [0.027, 5.473, 18.919], [7.297, 1.51, 16.823], [2.043, 4.318, 18.435], [5.329, 3.026, 22.121], [5.294, 5.22, 16.792], [6.935, 10.637, 18.514], [3.583, 9.57, 22.498], [0.454, 3.594, 14.044], [9.026, 8.227, 13.943], [1.83, 6.803, 20.73], [7.08, 7.129, 22.542], [1.628, 5.784, 17.028], [7.079, 5.688, 21.017], [1.83, 4.275, 20.536], [9.387, 4.703, 14.379], [5.332, 4.272, 20.534], [3.578, 10.938, 21.022], [10.53, 10.664, 18.888], [8.829, 9.522, 20.536], [5.351, 3.973, 18.415], [0.08, 7.129, 22.544], [5.328, 1.551, 20.732], [7.079, 1.88, 22.543], [1.029, 3.948, 12.22], [0.424, 8.743, 14.486], [0.733, 2.229, 15.36], [8.828, 3.026, 22.118], [3.58, 4.32, 22.492], [7.155, 2.882, 18.574], [1.831, 8.274, 22.122], [1.83, 1.552, 20.732], [0.078, 1.88, 22.545], [3.581, 7.127, 22.543], [1.87, 0.615, 17.118], [2.822, 5.925, 11.844], [3.65, 5.382, 18.953], [0.079, 10.939, 21.021], [3.58, 5.688, 21.016], [6.96, 6.652, 17.178], [8.85, 2.734, 16.787], [3.666, 1.541, 17.327], [8.86, 3.984, 18.427], [7.022, 5.4, 18.828], [8.737, 7.856, 16.974], [0.322, 3.009, 18.349], [5.33, 8.275, 22.118], [1.829, 3.025, 22.12], [0.078, 9.571, 22.496], [5.332, 9.268, 18.383], [3.406, 8.33, 17.958], [3.652, 10.657, 18.931], [8.829, 1.55, 20.73], [1.782, 9.521, 18.402], [5.328, 9.523, 20.533], [8.758, 9.29, 18.388], [1.666, 8.699, 16.179], [5.33, 6.8, 20.728], [8.881, 5.432, 17.028], [7.077, 9.571, 22.493], [10.404, 6.815, 15.258], [7.079, 4.322, 22.494], [3.374, 9.429, 14.251], [0.076, 4.322, 22.491], [0.079, 5.69, 21.018], [8.83, 8.275, 22.121], [8.83, 6.802, 20.73], [0.208, 8.144, 18.447], [10.509, 1.508, 17.046], [4.647, 4.237, 14.282], [5.518, 8.017, 16.644], [3.71, 6.8, 15.202], [3.687, 8.543, 15.971], [10.441, 6.613, 17.276], [3.637, 4.932, 15.441], [8.016, 10.373, 12.509], [1.253, 7.839, 12.999], [5.439, 2.359, 16.879], [6.978, 8.09, 18.711], [8.787, 6.436, 14.138], [8.951, 10.64, 16.923], [3.054, 3.554, 16.644], [2.027, 4.721, 14.581], [10.122, 10.532, 14.164]]}, "run_times": ["melt and quench of 2 cells with the learned potential PET-MAD, 64 runs (159 atoms): 2,509 to 5,052 s each on 4 vCPUs (AMD EPYC, Intel Xeon).", "r²SCAN relaxation, 128 runs (159 atoms): 104 to 680 s each on 16 vCPUs (AMD EPYC, Intel Xeon).", "HSE06 single point, 4 runs (159 atoms): 399 to 726 s each on 16 vCPUs (AMD EPYC)."]}